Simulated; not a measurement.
{"formula": "PtSnBi3", "space_group": "C2/m", "property": "orbital make-up of the electronic states", "method": {"name": "r²SCAN+rVV10, with Löwdin's projections of the states", "program": "our DFT code", "known_error": "In our tests on 61 crystals, our DFT code and VASP agreed within 0.05 eV on a centre and 1 point on a share nine times in ten, but another choice of orbitals often changes a share by 10 to 60% of itself, and typically moves a centre by 0.1 eV, or by 0.3 for an early metal's d and 0.7 for a metal's p."}, "notes": ["Our DFT code projects the states on free atoms' orbitals, made orthogonal by Löwdin's method, and our own script averages over energy, so counts and shares are approximate.", "A shell's centre is the mean energy of the middle 80% of its filled states, over all its element's atoms, and its marks are the means around their 10% and 90% points. Its count includes its share of the bonds, so a formally empty shell has one too.", "Energies are from the Fermi level, and states are counted down to −12 eV, or −17 for Sn 5s, Sn 5p, Bi 6s and Bi 6p. A shell may have gaps between its marks, so its centre is a mean and needn't be a level. Weight in a distant band can pull a mark far out, and the centre too.", "Densities of states are of both spins, and are converged to about 5%, except beside narrow peaks and in dips. Those at the Fermi level are averaged over about 0.1 eV, so beside a steep edge they take in its tail.", "The rest of the states lies in shells that aren't named, such as most elements' outer s, or in no orbital, as between the atoms. Most metals' empty p shells aren't projected on, so their neighbours' counts and shares take in part of that weight.", "These states are calculated without spin–orbit coupling, which would split Bi 6p, Pt 5d and Sn 5p."], "structure": {"cell": {"a": 10.541, "b": 8.575, "c": 6.986, "beta": 115.16}, "sites": [["Pt", "4i", 0.2058, 0, 0.0209], ["Sn", "4i", 0.0649, 0, 0.2614], ["Bi", "4i", 0.4819, 0, 0.7734], ["Bi", "8j", 0.1837, 0.2324, 0.7248]], "relaxed_in": "r²SCAN+rVV10", "starting_structure": "a calculated one from the Alexandria database"}, "values": {"filled_shells": {"Pt 5d": {"electrons_per_atom": 9.0, "centre_eV": -3.8, "lower_mark_eV": -5.3, "upper_mark_eV": -2.1}, "Sn 5s": {"electrons_per_atom": 1.7, "centre_eV": -6.85, "lower_mark_eV": -9.3, "upper_mark_eV": -1.7}, "Sn 5p": {"electrons_per_atom": 2.3, "centre_eV": -3.19, "lower_mark_eV": null, "upper_mark_eV": -0.6}, "Bi 6s": {"electrons_per_atom": 1.9, "centre_eV": -10.9, "lower_mark_eV": -12.6, "upper_mark_eV": -5.4}, "Bi 6p": {"electrons_per_atom": 3.1, "centre_eV": -2.93, "lower_mark_eV": -6.8, "upper_mark_eV": -0.7}}, "states_at_the_fermi_level_per_eV_per_atom": 0.29, "mean_states_per_eV_per_atom_in_ranges_from_the_fermi_level": {"−1.5 to 0 eV": 0.52, "−0.3 to 0 eV": 0.28, "0 to 0.3 eV": 0.34, "0 to 1.5 eV": 0.47}, "shares_at_the_fermi_level_percent": {"Bi 6p": 58, "Sn 5p": 20, "Pt 5d": 9, "Bi 6s": 5, "Sn 5s": 3, "the rest": 5}, "states_at_the_fermi_level_per_eV_per_atom_of_its_element": {"Pt 5d": 0.13, "Sn 5s": 0.041, "Sn 5p": 0.3, "Bi 6s": 0.023, "Bi 6p": 0.28}}, "ground_state": {"method": "r²SCAN+rVV10", "program": "our DFT code", "energy_above_hull_meV_per_atom": 153, "magnetic_order": "none"}, "notes_on_the_results": {"notes": ["Part of Sn 5p lies far down, among the s bands, which pull its lower mark down to −8.5 eV, so that isn't given as a value.", "Within 1.5 eV of the Fermi level the density of states, per eV and atom and averaged over about 0.1 eV, is highest (0.68) at −1.25 eV. Within 1.5 eV of the Fermi level it is lowest (0.27) at −0.10 eV.", "The remaining notes are on the crystal's structure and ground state.", "Spin–orbit coupling takes the ground state's density of states at the Fermi level from 0.29 to 0.37 per eV per atom."]}, "run_times": {"this_property": ["Our DFT code, r²SCAN+rVV10 single point with density of states (10 atoms, 6×6×6 k-mesh, 11×11×11 k-mesh for the density of states): 46 s on 16 vCPUs (AMD EPYC)."]}}